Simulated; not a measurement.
{"formula": "Cu4O(AsO4)2", "space_group": "Pnma", "property": "band gap", "method": {"name": "HSE06, without phonons or spin–orbit coupling", "program": "dft", "known_error": "In our tests on nine magnetic oxides of copper, HSE06's gap was always wider than the measured one, by 1.4 eV on average."}, "notes": ["Excitations within a partly filled d shell can absorb light far below this gap.", "Coordinates of k are in the reciprocal axes of the conventional cell.", "The remaining notes are on the crystal's structure and ground state.", "r²SCAN can choose the wrong magnetic order, or give one to a crystal that really has none."], "caution": "The crystal's structure or ground state is in some doubt; see the notes after the results.", "structure": {"cell": {"a": 8.241, "b": 6.384, "c": 13.897}, "sites": [["Cu", "4c", 0.0797, 0.25, 0.0875], ["Cu", "4c", 0.3653, 0.25, 0.9484], ["Cu", "8d", 0.1456, 0.0062, 0.6555], ["As", "4c", 0.1586, 0.25, 0.4113], ["As", "4c", 0.5016, 0.25, 0.6564], ["O", "4c", 0.0988, 0.25, 0.5293], ["O", "4c", 0.1134, 0.25, 0.7398], ["O", "4c", 0.1315, 0.25, 0.9375], ["O", "4c", 0.3118, 0.25, 0.0887], ["O", "4c", 0.3564, 0.25, 0.3941], ["O", "8d", 0.0865, 0.0255, 0.3597], ["O", "8d", 0.1179, 0.5355, 0.1491]], "relaxed_in": "r²SCAN", "starting_structure": "a measured one from the Crystallography Open Database"}, "values": {"band_gap_eV": 3.45, "gap_type": "indirect", "valence_top_at": "zone-boundary point k = (0.5, 0.5, 0.5)", "conduction_bottom_at": "zone-boundary point k = (0.5, 0, 0)", "least_direct_gap_eV": 3.49, "least_direct_gap_at": "Γ", "sizes_of_the_largest_moments_within_atomic_spheres_μB": {"Cu": 0.76, "O": 0.15}}, "ground_state": {"method": "r²SCAN", "program": "dft", "energy_above_hull_meV_per_atom": 13, "band_gap_eV": 1.09, "magnetic_order": "antiferromagnetic", "kind_of_order_is_decided_in_this_method": false}, "notes_on_the_results": {"notes": ["The remaining notes are on the crystal's structure and ground state.", "The magnetic order is undecided, since the lowest states are too close to rank with confidence.", "In its magnetic order, a distortion shifts atoms by up to 0.08 Å, which is averaged out in the structure that is given."]}, "run_times": {"this_property": ["HSE06 single point with band energies (60 atoms, 6 k-points, bands at 7 k-points, spin-polarised): 3.2 min on 32 vCPUs (AMD EPYC)."]}}